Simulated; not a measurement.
{"formula": "Ru2MnAl", "space_group": "Fm-3m", "property": "Bader charges", "method": {"name": "r²SCAN, with Bader's analysis of the density", "program": "our DFT code", "known_error": "In our tests on over 100 crystals, our DFT code's and VASP's mean charges of an element differed by 0.01 e in the median, and by about 0.3 e at most, in perchlorates, where our DFT code's match a calculation with all the electrons."}, "notes": ["A Bader charge is not an oxidation state: in a salt it's usually smaller, and in an alloy it also counts how the atoms share the space.", "Our own script averages the atoms' charges, and gives any maximum of the density on a bond between two like atoms of a non-metal or metalloid to those atoms.", "Electrons between the atoms, as in an electride, count as an atom's unless the density has a maximum there.", "The remaining notes are on the crystal's structure and ground state.", "r²SCAN can give a metal moments that are too large, or that the real one lacks, and can choose the wrong order."], "structure": {"cell": {"a": 5.946}, "sites": [["Ru", "8c", 0.25, 0.25, 0.25], ["Mn", "4a", 0, 0, 0], ["Al", "4b", 0.5, 0.5, 0.5]], "relaxed_in": "r²SCAN", "starting_structure": "a calculated one from the Open Quantum Materials Database"}, "values": {"mean_charges_e": {"Ru": -1.35, "Mn": 0.73, "Al": 1.98}, "mean_basin_volumes_Å3": {"Ru": 18.8, "Mn": 9.8, "Al": 5.2}}, "ground_state": {"method": "r²SCAN", "program": "our DFT code", "energy_above_hull_meV_per_atom": 0, "magnetic_order": "antiferromagnetic"}, "run_times": {"this_property": ["Our DFT code, r²SCAN single point with Bader charges (8 atoms, 864 k-points, spin-polarised): 36 s on 4 vCPUs (AMD EPYC)."]}}